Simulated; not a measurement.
{"formula": "Sr2NiNpS5", "space_group": "Cmc2_1", "property": "magnetic ground state among collinear orders", "method": {"name": "r²SCAN", "program": "dft", "known_error": "On compounds of Ce, Yb and the actinides in our tests, it told rightly whether a magnet has a net moment or is an antiferromagnet in 29 of 41, and gave moments to 30 of 43 that have no magnetic order."}, "notes": ["The moments are spins alone, and a site's is that within a sphere whose radius is about 0.4 of its atom's shortest bond.", "A label such as S1 counts that element's sites, in the structure's order.", "The values with spin–orbit coupling rest on a further run, with no atom moved and the spins started along c. All the others leave it out. A small change in an actinide's spin doesn't show that the coupling matters little.", "A partly filled 5f shell has several states in r²SCAN, and a calculation can end in one that is up to 0.1 eV per atom above the lowest, with another gap and another ranking of the magnetic orders.", "The moments on neptunium are the spins alone, without the orbital moment, which opposes the spin and is usually as large or larger. The real moments on neptunium, and their order, may be quite different, or they may vanish.", "The fillings of the 5f orbitals in these states weren't compared, so some of the difference between them may not be a coupling of the spins.", "r²SCAN puts the filled 5f levels of neptunium too high and the empty ones too low, so the real gap may be much wider than r²SCAN's."], "caution": "Some of these results are doubtful; see the notes after them.", "values": {"magnetic_order": "antiferromagnetic", "kind_of_order_is_decided_in_this_method": true, "net_moment_μB_per_formula_unit": 0.0, "site_moments_μB": {"Ni": [1.28, -1.28], "Np": [2.92, -2.92], "S1": [0.04, -0.04], "S3": [0.07, -0.07], "S4": [0.04, -0.04], "S5": [0.09, -0.09]}, "with_spin_orbit": {"sizes_of_spin_moments_μB": {"Ni": 1.28, "Np": 2.75}}, "without_it_on_the_same_k_points": {"sizes_of_spin_moments_μB": {"Ni": 1.28, "Np": 2.92}}, "list_of_orders": [{"order": "the ground state's order (spins opposed in half of the Ni–Np pairs at 3.33 Å, none at 6.22 Å and none of the Ni–Ni pairs at 6.44 Å)", "energy_meV_per_magnetic_atom": -26}, {"order": "spins opposed in half of the Ni–Np pairs at 3.33 Å, all at 6.22 Å and none of the Ni–Ni pairs at 6.44 Å", "energy_meV_per_magnetic_atom": -25}, {"order": "spins opposed in half of the Ni–Np pairs at 3.33 Å, none at 6.22 Å and all of the Ni–Ni pairs at 6.44 Å", "energy_meV_per_magnetic_atom": -24}, {"order": "spins opposed in all of the Ni–Np pairs at 3.33 Å, none at 6.22 Å and all of the Ni–Ni pairs at 6.44 Å", "energy_meV_per_magnetic_atom": -3.7}, {"order": "parallel spins", "energy_meV_per_magnetic_atom": 0}, {"order": "Ni opposed to Np (spins opposed in all of the Ni–Np pairs at 3.33 Å, all at 6.22 Å and none of the Ni–Ni pairs at 6.44 Å)", "energy_meV_per_magnetic_atom": 1.1}]}, "structure": {"cell": {"a": 4.072, "b": 17.055, "c": 12.298}, "sites": [["Sr", "4a", 0, 0.1171, 0], ["Sr", "4a", 0, 0.1118, 0.3537], ["Ni", "4a", 0, 0.4438, 0.0999], ["Np", "4a", 0, 0.197, 0.6889], ["S", "4a", 0, 0.0397, 0.6771], ["S", "4a", 0, 0.2984, 0.3366], ["S", "4a", 0, 0.314, 0.0398], ["S", "4a", 0, 0.3509, 0.6772], ["S", "4a", 0, 0.5002, 0.9351]], "relaxed_in": "r²SCAN", "starting_structure": "a calculated one from the Alexandria database"}, "ground_state": {"method": "r²SCAN", "program": "dft", "energy_above_hull_meV_per_atom": 34}, "notes_on_the_results": {"notes": ["By their coarse meshes of k-points, the list's energies can be several meV off.", "Spins are opposed in half of the Ni–Np pairs at 3.33 Å and in all of the Ni–Ni pairs at 4.07 Å. The spins form (110) layers 1.2 to 1.6 Å apart, three up and three down.", "This is the lowest state found from 15 collinear starts. The list's distances and energies, per Ni or Np atom, are from rougher runs with fewer k-points, on the structure relaxed from parallel spins. With the two compared states relaxed and with the full k-points, this state lies 27 meV per Ni or Np atom below parallel spins. The list leaves out further states, from −22 up. In the list, the states at 0 and +1.1 are metals.", "The ground state's band edges weren't searched for again with spin–orbit coupling, so its gap with that may be too wide."]}}